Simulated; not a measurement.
{"formula": "TlThBr5", "space_group": "Immm", "property": "effective masses", "method": {"name": "r²SCAN+rVV10 without spin–orbit coupling or phonons, as the bare bands' conductivity masses, averaged over each edge's carriers at 300 K", "program": "The DFT code and BoltzTraP2 26.3.1", "known_error": "We have no test on the bands of thorium, whose masses depend strongly on the functional."}, "notes": ["A carrier's mass is the harmonic mean over directions.", "The distance to the next band is the least at one k-point, among the states within 0.1 eV of the edge.", "In reality an actinide's 5f bands are much changed by spin–orbit coupling and by correlation, which are left out, so the figures for any edge that is made of them are only a rough guide.", "Coordinates of k are in the reciprocal axes of the conventional cell.", "The remaining notes are on the crystal's structure and ground state.", "Without spin–orbit coupling, the gap in r²SCAN+rVV10 of a halide of Tl or Pb is typically about 10% too narrow.", "With spin–orbit coupling a gap in r²SCAN+rVV10 is usually too narrow, so it needn't be nearer the real one than the gap without."], "structure": {"cell": {"a": 5.795, "b": 9.232, "c": 11.994}, "sites": [["Tl", "2a", 0, 0, 0], ["Th", "2c", 0.5, 0.5, 0], ["Br", "2d", 0.5, 0, 0.5], ["Br", "4h", 0, 0.3047, 0.5], ["Br", "4i", 0, 0, 0.2679]], "relaxed_in": "r²SCAN+rVV10", "starting_structure": "a calculated one from the Alexandria database"}, "values": {"electron_mass_mₑ": 1.2, "electron_masses_by_direction_mₑ": {"along b": 0.77, "along a": 0.95, "along c": 20}, "electron_density_of_states_mass_mₑ": 2.4, "effective_density_of_conduction_states_at_300_K_per_cm3": 9.2e+19, "conduction_bottom_at": "zone-boundary point k = (0, 0.5, 0.5)", "distance_to_the_next_conduction_band_eV": 0.27, "hole_mass_mₑ": 0.82, "hole_masses_by_direction_mₑ": {"along c": 0.45, "along a": 0.75, "along b": 9.9}, "hole_density_of_states_mass_mₑ": 1.9, "effective_density_of_valence_states_at_300_K_per_cm3": 6.6e+19, "valence_top_at": "zone-boundary point k = (0.5, 0.5, 0.5)", "distance_to_the_next_valence_band_eV": 0.26}, "ground_state": {"method": "r²SCAN+rVV10", "program": "dft", "energy_above_hull_meV_per_atom": 141, "magnetic_order": "none"}, "run_times": {"this_property": ["r²SCAN+rVV10 single point with band energies (7 atoms, 32 k-points, bands at 38 k-points): 11 s on 4 vCPUs (Intel Xeon).", "r²SCAN+rVV10 single point with band energies, 4 runs (7 atoms, 32 k-points): from 6 s (bands at 259 k-points) to 12 s (bands at 320 k-points) on 16 vCPUs (Intel Xeon), summing to 34 s.", "BoltzTraP2, band interpolation and Boltzmann transport (7 atoms, 7 bands, 502 irreducible k-points): 9 s on 4 vCPUs (Intel Xeon).", "Together these used 10 vCPU-minutes."]}}